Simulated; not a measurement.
{"formula": "BaAlNbO5", "space_group": "C2/c", "property": "point defect", "of": {"defect": "K on Ba's site"}, "method": {"name": "r²SCAN supercell at one k-point, searched from several starting structures in PBEsol, corrected for its size, and set against HSE06's band edges", "program": "VASP 6.6.1, with our DFT code for the band edges and the permittivity, and pydefect 0.10.1 for the correction", "known_error": "Twenty-four acceptors' levels were 0.26 eV from measured ones on average, and mostly too deep, and localised holes were up to 0.8 eV too deep; formation energies were 0.5 eV off for Schottky and Frenkel pairs, nearly all in halides, and a like calculation of neutral oxygen vacancies was 0.8 eV off."}, "notes": ["Charges from +3 to −1 were calculated, in a supercell of 80 atoms whose images lie 10.6 Å apart. There, at one mean-value k-point, away from Γ, VASP relaxed 15 defect structures with PBEsol, and then, with r²SCAN, the best at each charge that the defect held. A relaxation stops, often at its first step in the second functional, once it is predicted to gain under 4 meV more in the first or 8 meV in the second, and that gain is counted. One that runs out of steps may have up to 50 meV left. The size correction (after Kumagai and Oba) uses a static permittivity of 13 to 146 by axis.", "Only the nearest neighbours are listed, so longer bonds may be left out. In such a compound of Nb, HSE06's gap may be too wide as well as too narrow, and the levels' depths err with it. The edges' error also passes into the formation energies of charged states, and of those with a shallow or localised carrier.", "The remaining notes are on the crystal's structure and ground state.", "In a wide-gap oxide of Ti, V, Nb, Ta, Mo or W, the gap in r²SCAN is typically 0 to 15% below the measured edge of absorption, by our tests."], "caution": "Some of these results are doubtful; see the notes after them.", "structure": {"cell": {"a": 7.042, "b": 9.358, "c": 7.524, "beta": 114.39}, "sites": [["Ba", "4e", 0, 0.3321, 0.25], ["Al", "4e", 0, 0.6898, 0.25], ["Nb", "4a", 0, 0, 0], ["O", "4e", 0, 0.0556, 0.25], ["O", "8f", 0.0856, 0.1989, 0.605], ["O", "8f", 0.204, 0.4281, 0.8987]], "relaxed_in": "r²SCAN", "starting_structure": "a guess, made by putting other elements into a known structure and scaling its cell"}, "values": {"host_band_gap_eV": 4.48, "stable_charges": [0, -1], "further_charges_may_be_stable": true, "transition_levels": [{"charges": "0/-1", "above_valence_band_eV": 1.18, "below_conduction_band_eV": 3.3, "kind": "hole localised at the defect"}], "formation_energy_with_fermi_level_at_valence_band_top_eV": {"+1": 1.5, "0": 1.41, "-1": 2.59}, "formation_energy_with_fermi_level_in_mid_gap_eV": 0.35, "growth_for_these_energies": {"favours_the_defect": "most", "chemical_potentials_from_elements_at_0_K_eV": {"K": -2.77, "Ba": -5.86}, "in_equilibrium_with": ["the phases into which the crystal would decompose, in its place", "O₂ gas at 1000 K and 1 bar", "solid BaNb₂O₆ from the Materials Project", "solid Ba₅Nb₄O₁₅ from the Materials Project", "solid KNbO₃ from the Materials Project"]}, "unpaired_electrons": {"0": 1, "-1": 0}, "capture_of_a_carrier": {"charge_before": 0, "captures": "electron", "zero_phonon_line_eV": 3.3, "relaxation_energy_eV": 1.45, "mean_phonon_energy_meV": 52, "huang_rhys_factor": 27.6, "classical_barrier_to_nonradiative_capture_eV": 0.59, "emission_peak_if_radiative_eV": 1.85, "emission_width_at_300_K_eV": 0.74}}, "ground_state": {"method": "r²SCAN", "program": "our DFT code", "energy_above_hull_meV_per_atom": 56, "magnetic_order": "none"}, "notes_on_the_results": {"notes": ["Aligned by the mean electrostatic potential, HSE06's valence-band top lies 0.74 eV below r²SCAN's, and its conduction-band bottom 0.32 eV above r²SCAN's, whose gap is 3.41 eV with the supercell's settings. Unless it is said below, a deep level stays put while those edges move, so its depth changes by that edge's shift.", "At the level (0/−1) the hole is localised on a single O (one with 1 Al, 1 K and 1 Nb neighbours). Its energy is taken from the orbital that it empties, in the distorted cell with that orbital filled, since r²SCAN would spread it out, and moves with the valence-band top from r²SCAN to HSE06. It isn't known whether the defect can turn positive, since no starting structure put a second hole into the first one's distortion.", "At a charge of −1, it has 7 O at 2.57 to 2.85 Å, where Ba had 7 O at 2.59 to 2.78 Å. At a charge of 0 the defect has the localised hole. 76% of its orbital is on one O, with 11% on another O nearby. The first O's bond to Al, of 1.77 Å, lengthens by 0.05 Å, its bond to Nb, of 1.99 Å, lengthens by 0.37 Å, and its bond to K, of 2.67 Å, lengthens by 0.02 Å. The O moves 0.22 Å relative to those neighbours.", "At a charge of +1 it or the atoms near it can rearrange, but the best such structure that was found misses being stable by 0.09 eV where it comes nearest: it has 7 O at 2.51 to 3.01 Å, where Ba had 7 O at 2.59 to 2.78 Å (of which 1 O is now 3.77 Å away), and lies 0.5 Å off the site, and one O atom has moved 2.0 Å off its site, and two O have formed a bond of 1.49 Å.", "These energies put the crystal 56 meV per atom above its competing phases of other formulas, so it is taken as level with them, which narrows the chemical potentials' range or fixes them.", "At a charge of 0 the defect can capture an electron from the conduction-band bottom, which frees 3.30 eV. The atoms then move, by 3.7 amu^½ Å in mass-weighted distance, and give 1.45 eV to phonons, so the emission peaks at 1.85 eV. Of that relaxation, 0.36 eV is the correction for the cell's size, mostly for the ions' polarisation beyond it. The motion and its forces are only those within the cell. By the forces that set off that motion, the phonons' mean energy is 52 meV, and so the Huang–Rhys factor is 28. That makes the band 0.65 eV wide at half its height in the cold, and 0.74 eV at 300 K. The two states' parabolas cross 0.59 eV up, which is the classical barrier to capture without light. Any error in HSE06's gap passes into these energies. Stiff modes rule the phonons' mean energy, so the Huang–Rhys factor is a lower bound. The electron is taken from its band's edge, though by this method it first traps itself in this crystal, by 0.44 eV, which would lower the zero-phonon line by as much. In our tests in GaN, this method's emission peaks were 0.15 to 0.9 eV too low.", "At a charge of +2, r²SCAN's own state would be stable. It is left out, since this method can't put a further hole's energy on the same footing as the trapped first one's, so the defect may well turn positive.", "These further numbers aren't settled. A state at a charge of +2 isn't counted, since this method can't put a further, loosely held hole on the same footing as the trapped first one. If it is counted, then by r²SCAN's own states, at +2, +1 and −1, without the trapped one, (+2/−1) lies 0.64 eV above the valence-band top.", "By this method a hole also traps itself in the perfect crystal, by 0.91 eV, so no more than the rest of its depth binds it to the defect.", "O₂ is taken as no richer than at 1000 K and 1 bar, and all else is at 0 K. With the Fermi level less than 1.89 eV below the conduction-band bottom its energy is below zero, so it would form until it had pushed the Fermi level back. No growth is in equilibrium with so unstable a crystal. Its own atoms' chemical potentials are on average 0.06 eV higher than those that are used, and one element's may be many times that, which would shift the formation energies, but not the levels."]}, "run_times": {"this_property": ["Our DFT code, r²SCAN single point (16 atoms, 45 k-points): 12 s on 4 vCPUs (Intel Xeon).", "Our DFT code, HSE06 single point with band energies (16 atoms, 24 k-points, bands at 5 k-points): 64 s on 16 vCPUs (Intel Xeon).", "Our DFT code, r²SCAN single point with band energies (16 atoms, 84 k-points, bands at 4 k-points): 24 s on 4 vCPUs (Intel Xeon).", "Our DFT code, r²SCAN DFPT Γ-point phonons, permittivity and Born charges with their ground state (16 atoms, 45 k-points, further k-points of its own for the field's response): 67 s on 16 vCPUs (Intel Xeon).", "Our DFT code, r²SCAN DFPT Γ-point phonons with their ground state (16 atoms, 160 k-points): 63 s on 16 vCPUs (Intel Xeon).", "pydefect, finite-size charge corrections, 23 runs: 2 to 5 s each on 4 vCPUs (AMD EPYC), summing to 67 s.", "Its runs, timed or not, include those on the perfect crystal, and any on an element, but not those behind its hull of competing phases."]}}